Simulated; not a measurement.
{"formula": "Sc3Mg3CuGe2", "space_group": "P-62m", "property": "optical response and colour of a metal", "method": {"name": "r²SCAN", "program": "dft", "known_error": "In our tests on 21 metals, its reflectance near 633 nm missed the measured one by 4 percentage points in the median, but by 19 to 28 in copper, TiN and AuAl₂, and in an earlier test by 38 in VN."}, "notes": ["The spectrum is that of independent particles, without local fields or spin–orbit coupling. The free electrons' damping isn't calculated, but taken as 0.1 eV. The transitions between bands are smeared by 0.1 eV, and their lifetimes, which would smooth peaks and dips, are left out.", "A reflectance is a flat surface's at normal incidence, and the colour is that of its mirror reflection in daylight. They and ε are means over polarisations. The film is free-standing and has that mean ε, and the sunlight is AM1.5G. The sphere is far smaller than the wavelength, and a value for a range is a mean over photon energy.", "The lowest plasmon is taken as the first energy at which ε₁ rises through zero with an ε₂ under 2, or under 5 if that zero is sharp. The strongest peak of energy loss can lie far higher. Over 8 eV ε₁ often grazes zero, so the plasmon can be many eV wide, and another zero could have counted. Its energy hasn't been tested against measurement."], "structure": {"cell": {"a": 6.979, "c": 4.041}, "sites": [["Sc", "3f", 0.4153, 0, 0], ["Mg", "3g", 0.7558, 0, 0.5], ["Cu", "1a", 0, 0, 0], ["Ge", "2d", "1/3", "2/3", 0.5]], "relaxed_in": "r²SCAN", "starting_structure": "a guess, made by putting other elements into another crystal's structure, and relaxing or resizing it with learned potentials"}, "values": {"unscreened_plasma_energy_of_free_electrons_eV": 1.9, "least_unscreened_plasma_energy_over_polarisations_eV": 1.4, "polarisation_of_plasmon_and_onset": "along c", "lowest_plasmon_eV": 14.55, "interband_onset_eV": null, "reflectance_percent": {"450 nm": 55, "550 nm": 57, "633 nm": 55, "650 nm": 55}, "permittivity_at_633_nm": {"ε1": 2.7, "ε2": 30}, "interband_ε2": {"0.5 eV": 12, "0.75 eV": 19, "1 eV": 36, "1.25 eV": 28, "1.5 eV": 25, "2 eV": 30, "3 eV": 11, "5 eV": 8.0}, "colour_CIELAB": {"L*": 80, "a*": -1, "b*": 2, "C*": 2}, "sunlight_absorbed_by_an_opaque_piece_percent": 45, "daylight_through_a_10_nm_film_percent": 20, "width_of_hyperbolic_range_eV": 0.27, "absorption_of_a_small_sphere_in_water_um2_per_um3": {"400 to 700 nm": 15, "700 to 1350 nm": 4.4}, "mean_interband_ε2_from_800_to_2500_nm": 26}, "ground_state": {"method": "r²SCAN", "program": "dft", "energy_above_hull_meV_per_atom": 0, "magnetic_order": "none"}, "notes_on_the_results": {"notes": ["The free electrons' plasma energy is 1.90 eV (1.4 across c and 2.6 along c). The plasmon is given for light polarised along c, where the crystal conducts best. That polarisation's ε₁ first rises through zero at 0.73 eV, but with an ε₂ of 11 that is too damped to count as a plasmon. The lowest zero that is sharp, or has little loss, is the plasmon at 14.55 eV.", "Up to 8 eV, the mean ε₂ of the transitions between bands has a local peak of 40 at 1.0 eV. For light polarised along c, the ε₂ of the transitions between bands is already over 1 at 0.3 eV, the lowest energy that is looked at, so no onset is given. A clear window, in which it stays under 1 just above the plasmon, is looked for only where the plasmon lies under 5 eV.", "At 633 nm, by axis, ε is 2.9 + 40i across c and 2.5 + 10i along c. Depending on the polarisation, it reflects 63% across c and 38% along c, a contrast of 25 points.", "The absorption of a small sphere of it in water has no strong, clear peak between 0.5 and 5 eV, but rises to 64 μm² per μm³ by 5 eV. The sphere's plasmon needs ε₁ near −3.5 and a small ε₂.", "From 0.39 eV to 0.66 eV the crystal is hyperbolic: ε₁ is negative for one polarisation and positive for another, and in both larger in size than ε₂. The loss matters least at 0.52 eV, where ε is 30 + 7.9i across c and −45 + 23i along c. Its lower end is set by the positive ε₁, and just beyond it ε is 14 + 16i across c. Its upper end is set by the negative ε₁, and just beyond it ε is −10 + 11i along c."]}, "run_times": {"this_property": ["r²SCAN single point with independent-particle optics (9 atoms, 539 k-points, 121 bands, k·p interpolation between the k-points): 1.9 min on 4 vCPUs (AMD EPYC)."]}}